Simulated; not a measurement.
{"formula": "Y2Mg3Pd2", "space_group": "C2/m", "property": "electric field gradients and quadrupole couplings", "method": {"name": "r²SCAN", "program": "our DFT code", "known_error": "In our tests on 74 crystals, 83 quadrupole couplings of various elements lay typically 10% from the measured ones, and within 25% four times in five, though small ones can be far off."}, "notes": ["The gradients are for atoms at rest. Vzz is the tensor's principal value of largest size. A coupling is the size of eQVzz/h, for the isotope's tabulated quadrupole moment Q (Stone, IAEA, INDC(NDS)-0833, 2021). A site's number counts its element's sites in the structure's order.", "The gradient at Pd is what is left of large parts that cancel. In our repeats of gradients over 0.3 × 10²¹ V/m² that passed our other checks, our DFT code's and VASP's sizes differed by over a quarter at 3 of 36 sites of Pd and 12 of 55 of Pt."], "caution": "Some of these results are doubtful; see the notes after them.", "structure": {"cell": {"a": 10.297, "b": 4.028, "c": 7.569, "beta": 96.12}, "sites": [["Y", "4i", 0.376, 0, 0.6417], ["Mg", "2a", 0, 0, 0], ["Mg", "4i", 0.3139, 0, 0.1365], ["Pd", "4i", 0.0918, 0, 0.6503]], "relaxed_in": "r²SCAN", "starting_structure": "a calculated one from the Alexandria database"}, "values": {"sites": {"Y": {"Vzz_1e21_V_per_m2": 1.77, "asymmetry": 0.34}, "Mg1": {"Vzz_1e21_V_per_m2": -1.24, "asymmetry": 0.41, "Vzz_axis": "at 25° to its shortest bond (to Pd)", "isotope": "25Mg", "quadrupole_coupling_size_MHz": 5.96, "highest_NQR_line_MHz": 1.73}, "Mg2": {"Vzz_1e21_V_per_m2": 0.52, "asymmetry": 0.62, "Vzz_axis": "at 89° to its shortest bond (to Pd)", "isotope": "25Mg", "quadrupole_coupling_size_MHz": 2.52, "highest_NQR_line_MHz": 0.711}, "Pd": {"Vzz_1e21_V_per_m2": -8.71, "asymmetry": 0.49, "isotope": "105Pd", "quadrupole_coupling_size_MHz": 139, "highest_NQR_line_MHz": 40.0}}}, "ground_state": {"method": "r²SCAN", "program": "our DFT code", "energy_above_hull_meV_per_atom": 45, "magnetic_order": "none"}, "notes_on_the_results": {"notes": ["At Y and Pd, a coarser mesh of k-points may change the gradient by up to a quarter, or by 0.04 × 10²¹ V/m² where it is small.", "The remaining notes are on the crystal's structure and ground state.", "Another structure of this formula, one from Alexandria in space group C2/m too but with its atoms arranged differently, lies 39 meV per atom below the crystal."]}, "run_times": {"this_property": ["Our DFT code, r²SCAN single point with electric field gradients, 2 runs (7 atoms): 7 s (1,344 k-points) and 13 s (2,560 k-points) on 16 vCPUs (AMD EPYC)."]}}